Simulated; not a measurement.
{"formula": "La3Ti2TaO11", "space_group": "Pmc2_1", "property": "Bader charges", "method": {"name": "r²SCAN, with Bader's analysis of the density", "program": "our DFT code", "known_error": "In our tests on over 100 crystals, our DFT code's and VASP's mean charges of an element differed by 0.01 e in the median, and by about 0.3 e at most, in perchlorates, where our DFT code's match a calculation with all the electrons."}, "notes": ["Sites are numbered by element in the order of the structure's list, and are given only where an element's atoms differ by 0.05 e or more.", "A Bader charge is not an oxidation state: in a salt it's usually smaller, and in an alloy it also counts how the atoms share the space.", "Our own script averages the atoms' charges, and gives any maximum of the density on a bond between two like atoms of a non-metal or metalloid to those atoms.", "The values leave out spin–orbit coupling.", "The remaining notes are on the crystal's structure and ground state.", "In a wide-gap oxide of Ti, V, Nb, Ta, Mo or W, the gap in r²SCAN is typically 0 to 15% below the measured edge of absorption, by our tests."], "values": {"mean_charges_e": {"La": 2.21, "Ti": 2.3, "Ta": 3.02, "O": -1.3}, "charges_of_unlike_sites_e": {"O1": -1.32, "O2": -1.3, "O3": -1.33, "O4": -1.29, "O5": -1.31, "O6": -1.33, "O7": -1.3, "O8": -1.23, "O9": -1.24, "O10": -1.28, "O11": -1.31}, "mean_basin_volumes_Å3": {"La": 18.0, "Ti": 6.9, "Ta": 9.0, "O": 13.2}}, "structure": {"cell": {"a": 3.928, "b": 20.165, "c": 5.601}, "sites": [["La", "2a", 0, 0.0663, 0], ["La", "2a", 0, 0.2564, 0.4187], ["La", "2b", 0.5, 0.3749, 0.9068], ["Ti", "2b", 0.5, 0.077, 0.4987], ["Ti", "2b", 0.5, 0.2061, -0.0382], ["Ta", "2a", 0, 0.4375, 0.4509], ["O", "2a", 0, 0.0631, 0.5296], ["O", "2a", 0, 0.1943, 0.0025], ["O", "2a", 0, 0.3545, 0.6584], ["O", "2a", 0, 0.3806, 0.1817], ["O", "2a", 0, 0.4775, 0.7956], ["O", "2b", 0.5, 0.0143, 0.2392], ["O", "2b", 0.5, 0.1167, 0.8191], ["O", "2b", 0.5, 0.1485, 0.312], ["O", "2b", 0.5, 0.2562, 0.6978], ["O", "2b", 0.5, 0.2783, 0.1752], ["O", "2b", 0.5, 0.4364, 0.4844]], "relaxed_in": "r²SCAN", "starting_structure": "a calculated one from the Materials Project"}, "ground_state": {"method": "r²SCAN", "program": "our DFT code", "energy_above_hull_meV_per_atom": 7, "magnetic_order": "none"}, "run_times": {"this_property": ["Our DFT code, r²SCAN single point with Bader charges (34 atoms, 96 k-points): 35 s on 16 vCPUs (AMD EPYC)."]}}